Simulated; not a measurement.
{"formula": "K3Ho2YSe6", "space_group": "C2/m", "property": "band gap", "method": {"name": "HSE06, without phonons or spin–orbit coupling", "program": "our DFT code", "known_error": "In our tests on six semiconductors with 4f electrons in the core, HSE06's gap was narrower than the measured one, mostly an edge of absorption, by 0.35 eV on average and by up to 0.6."}, "notes": ["HSE06's band edges were sought on its k-mesh, at points where the ground state's bands lie at or near their edges, and where its own levels pointed to a narrower gap. So a place that symmetry doesn't fix is usually taken from those bands, and is only rough.", "Real 4f levels can lie within the gap, and absorb light below it.", "Coordinates of k are in the reciprocal axes of the conventional cell.", "The remaining notes are on the crystal's structure and ground state.", "Ho is calculated as trivalent, with its 4f electrons held in the core, so their moment and levels are left out. Its PAW file is pslibrary's, regenerated with an added f projector that was set by agreement with VASP."], "values": {"band_gap_eV": 2.74, "gap_type": "indirect", "valence_top_at": "Γ", "conduction_bottom_at": "zone-boundary point k = (0, 1, 0)", "least_direct_gap_eV": 3.29, "least_direct_gap_at": "near k = (0, 0.85, 0)"}, "structure": {"cell": {"a": 7.201, "b": 12.472, "c": 7.923, "beta": 107.64}, "sites": [["K", "2a", 0, 0, 0], ["K", "4g", 0, 0.3337, 0], ["Ho", "4h", 0, 0.1667, 0.5], ["Y", "2d", 0, 0.5, 0.5], ["Se", "4i", 0.2339, 0, 0.707], ["Se", "8j", 0.2366, 0.3325, 0.7072]], "relaxed_in": "r²SCAN+rVV10", "starting_structure": "a calculated one from the Alexandria database"}, "ground_state": {"method": "r²SCAN+rVV10", "program": "our DFT code", "energy_above_hull_meV_per_atom": 0, "band_gap_eV": 2.26, "magnetic_order_without_4f_moments": "none"}, "run_times": {"this_property": ["Our DFT code, HSE06 single point with band energies (12 atoms, 30 k-points, bands at 6 k-points): 4.0 min on 16 vCPUs (Intel Xeon)."]}}